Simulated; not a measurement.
{"film": "amorphous Si₄O₅N₂", "gas": "Cl₂", "method": "Plane-wave PAW DFT in VASP 6.6.1, at Γ, in fixed periodic cells with one neutral molecule or atom of the gas. The learned potential PET-MAD-S 1.6, with D3, proposed the sites and paths, and chose the optimiser's steps. Any structure here was then relaxed on r²SCAN+rVV10's own forces, with a cutoff of 400 eV and VASP's standard PAW datasets for most non-metals. Those settings also gave the vibrations, and leave multiple bonds such as N₂'s about 1% too long. Energies are single points at those structures, with more accurate datasets and a cutoff of 600 eV, in r²SCAN+rVV10, rev-vdW-DF2, PBE0-D3(BJ) and r²SCAN. The last lacks long-range dispersion, and any of them may prefer another site or path than the first's. Spin is assumed to be absent. Energies have no zero-point or thermal term, unless they say so.", "cells": "The film is modelled by 6 periodic cells, with no surface, which were chosen from 32 for a low energy, a wide gap and few dangling bonds. First learned NEP potentials quenched them from the melt at a median of about 4 K/ps and a chosen density, with springs against gas molecules, and the learned PET-MAD-S 1.6 annealed those. r²SCAN, in an earlier build of our DFT code, then aged each by keeping whichever of over 100 local disturbances lowered it, and r²SCAN+rVV10 relaxed it to zero stress. This case tried 5 of them, with their atoms relaxed again in VASP.", "check_against_measurements": "This case has no verdict of its own. r²SCAN+rVV10's medians, with zero-point energy, were compared with measurements by marks that were set beforehand. For He, Ne, H₂, O₂, Ar and N₂ in plain, melt-quenched amorphous SiO₂ they're 0.07 eV from silica glass's heats of solution on average, and five bind too strongly. That passes the mark of 0.1 eV, but is 64% of their mean size, so it shows little more than that they're small. SiO₂ of ordinary density that was built by bond switching does the same.", "known_errors": "These are in r²SCAN+rVV10, with percentages of the values' mean size. A case's cells scatter by 0.12 eV (33%) on average, as a standard deviation, so a median of five is itself rough. In cells of 22 films, nearly all of light elements, eight k-points, relaxing at the final settings, or single points in a second code (our DFT code) each moved the value by at most 0.006 eV (under 2%) on average, as did eight copies of the cell with one molecule, in the learned potential. A harder search from another seed found a site more than 0.05 eV lower in 1 of 30 cells, by 0.38 eV (57% of that one).", "film_alone": {"atoms_in_a_cell": {"N": 20, "O": 50, "Si": 40}, "density_g_per_cm3": 2.5, "median_gap_at_Γ_eV": {"r²SCAN+rVV10": 4.25, "rev-vdW-DF2": 3.69, "PBE0-D3(BJ)": 6.07, "r²SCAN": 4.33}}, "definitions": "A cell's energy of solution is that of moving one molecule or atom from the vacuum to the lowest site found in that cell, and is negative where it binds. The gas has to stay whole, with no new covalent bond, though it may bind to a metal's ion, and H₂O, NH₃, HF and H₂ to any cation. The potential relaxed it from dozens of starts in each cell, and r²SCAN+rVV10 from the lowest few of those. A real film also has rare sites that cells so small lack, which could hold the first of a gas more tightly. The gas's vibrations are harmonic, with the film held. One whose force constant is negative or under 0.05 eV/Å² is listed as soft, and is raised to that wherever it's used. The film's strain energy is that of its atoms as they stand, with the gas taken away, minus the relaxed film's. Two of the film's atoms count as bonded up to 0.33 Å beyond their covalent radii's sum, but not a metal to a metal, Si or Ge, nor two cations that only share an edge. A bond is listed as broken or made only if their distance also changes by more than 0.5 Å.", "cells_with_a_value": 5, "doubts": ["Some of these results are doubtful; see the notes after them."], "free_gas_in_r²SCAN+rVV10": {"bonds_Å": [1.98], "wavenumbers_per_cm": [560]}, "median_energy_of_solution_eV": {"r²SCAN+rVV10": -0.17, "rev-vdW-DF2": -0.01, "PBE0-D3(BJ)": -0.12, "r²SCAN": 0.35}, "methods_with_dispersion_agree": {"on_the_sign": true, "spread_eV": 0.16, "as_a_percent_of_r²SCAN+rVV10's": 94}, "r²SCAN+rVV10's_median_with_the_gas's_zero-point_energy_eV": -0.13, "by_cell": {"cell 1": {"energy_above_the_free_gas_eV": {"r²SCAN+rVV10": -0.51, "rev-vdW-DF2": -0.43, "PBE0-D3(BJ)": -0.49, "r²SCAN": -0.05}, "r²SCAN+rVV10": {"zero-point_energy_above_the_free_gas's_eV": 0.03, "gas's_wavenumbers_per_cm": [40, 80, 90, 120, 140, 540], "gas's_bonds_Å": [1.981], "nearest_contacts_Å": "Cl···O 3.02, Cl···O 3.06, Cl···O 3.12, Cl···O 3.22, Cl···O 3.47, Cl···O 3.47", "gas's_Bader_charge": 0.01, "from_its_centre_to_the_untouched_film's_nearest_atom_Å": 2.89, "film's_largest_move_Å": "O 0.09", "film's_strain_energy_eV": 0.03, "film's_bonds_changed": "none", "gas's_atoms_from_its_centre_Å": "Cl 0.24 -0.11 -0.95; Cl -0.24 0.11 0.95", "film's_atoms_within_4_Å_of_that_centre": "O 2.92 0.15 0.51; O -2.14 -1.95 -0.65; O -1.45 2.53 -0.59; O 1.93 -2.20 1.46; N 1.32 3.18 -0.44; Si -2.62 1.87 -1.51; Si 3.12 -1.09 1.56; N -3.50 0.32 -1.17; Si -0.35 3.73 -0.67; Si -1.47 -3.37 -1.06; Si -3.59 -1.27 -0.39; O 1.34 2.85 2.39"}}, "cell 2": {"energy_above_the_free_gas_eV": {"r²SCAN+rVV10": 0.04, "rev-vdW-DF2": 0.21, "PBE0-D3(BJ)": 0.06, "r²SCAN": 0.55}, "r²SCAN+rVV10": {"zero-point_energy_above_the_free_gas's_eV": 0.04, "gas's_wavenumbers_per_cm": [70, 80, 90, 180, 200, 550], "gas's_bonds_Å": [1.972], "nearest_contacts_Å": "Cl···O 2.82, Cl···O 2.82, Cl···O 2.89, Cl···O 2.94, Cl···O 3.02, Cl···O 3.13", "gas's_Bader_charge": 0.01, "from_its_centre_to_the_untouched_film's_nearest_atom_Å": 2.72, "film's_largest_move_Å": "O 0.15", "film's_strain_energy_eV": 0.15, "film's_bonds_changed": "none", "gas's_atoms_from_its_centre_Å": "Cl 0.96 0.07 -0.22; Cl -0.96 -0.07 0.22", "film's_atoms_within_4_Å_of_that_centre": "O 0.91 -1.49 2.27; O -1.34 0.64 -2.47; O 0.04 2.56 -1.37; O 0.15 -2.94 -0.52; O -0.55 0.49 2.96; Si -0.32 1.84 -2.81; Si 1.70 -2.94 -0.93; Si 2.44 -1.82 1.84; O 0.97 0.99 -3.29; O -2.39 -2.72 0.27; Si 0.40 -0.66 3.57; O 1.82 -2.16 -2.36; O 3.28 -0.43 1.86; N 2.80 -2.58 0.36; Si -1.17 -3.73 -0.06; Si -2.05 -0.52 -3.33; Si 1.17 3.66 -0.94"}}, "cell 3": {"energy_above_the_free_gas_eV": {"r²SCAN+rVV10": -0.51, "rev-vdW-DF2": -0.44, "PBE0-D3(BJ)": -0.48, "r²SCAN": -0.01}, "r²SCAN+rVV10": {"zero-point_energy_above_the_free_gas's_eV": 0.03, "gas's_wavenumbers_per_cm": [50, 70, 90, 100, 150, 540], "gas's_bonds_Å": [1.982], "nearest_contacts_Å": "Cl···O 2.96, Cl···O 3.01, Cl···O 3.03, Cl···O 3.15, Cl···N 3.22, Cl···O 3.27", "gas's_Bader_charge": 0.0, "from_its_centre_to_the_untouched_film's_nearest_atom_Å": 3.03, "film's_largest_move_Å": "O 0.09", "film's_strain_energy_eV": 0.04, "film's_bonds_changed": "none", "gas's_atoms_from_its_centre_Å": "Cl -0.72 0.58 -0.37; Cl 0.72 -0.58 0.37", "film's_atoms_within_4_Å_of_that_centre": "O 0.00 0.67 3.01; O 1.81 0.44 -2.54; N 0.46 -1.81 -2.59; O -1.60 -2.91 -0.86; O 3.46 0.42 -0.41; O -0.70 -3.08 1.65; Si -1.06 -2.51 -2.32; O 0.37 3.22 1.56; Si -1.99 -3.01 0.67; N -3.11 -1.72 1.00; Si 0.92 -0.51 -3.56; Si 3.20 -0.16 -1.90; O -2.31 1.99 2.21; Si -1.56 1.04 3.28; O -3.17 2.22 -0.38; O -2.16 -1.47 -2.90; Si 1.67 -2.88 -2.09"}}, "cell 4": {"energy_above_the_free_gas_eV": {"r²SCAN+rVV10": -0.17, "rev-vdW-DF2": -0.01, "PBE0-D3(BJ)": -0.12, "r²SCAN": 0.35}, "r²SCAN+rVV10": {"zero-point_energy_above_the_free_gas's_eV": 0.04, "gas's_wavenumbers_per_cm": [80, 100, 150, 170, 200, 510], "gas's_bonds_Å": [1.997], "nearest_contacts_Å": "Cl···O 2.84, Cl···O 2.85, Cl···O 2.87, Cl···O 2.93, Cl···O 2.95, Cl···O 3.09", "gas's_Bader_charge": -0.02, "from_its_centre_to_the_untouched_film's_nearest_atom_Å": 2.42, "film's_largest_move_Å": "O 0.32", "film's_strain_energy_eV": 0.2, "film's_bonds_changed": "none", "gas's_atoms_from_its_centre_Å": "Cl 0.72 -0.57 -0.40; Cl -0.72 0.57 0.40", "film's_atoms_within_4_Å_of_that_centre": "O 1.01 -0.49 2.44; O 0.05 1.32 -2.45; O -1.58 -2.43 -0.43; O 1.69 1.88 1.84; N -2.29 -0.33 -2.12; Si 2.23 0.52 2.48; Si -2.80 -1.59 -1.10; Si -1.30 0.72 -3.09; Si -0.07 -0.92 3.53; Si 1.06 2.64 -2.38; O 3.40 -0.18 1.61; O -0.63 -2.30 2.96; O 2.75 -2.33 -1.32; O -2.37 2.11 2.27; O -3.81 -1.08 0.12"}}, "cell 5": {"energy_above_the_free_gas_eV": {"r²SCAN+rVV10": 0.02, "rev-vdW-DF2": 0.13, "PBE0-D3(BJ)": 0.06, "r²SCAN": 0.55}, "r²SCAN+rVV10": {"zero-point_energy_above_the_free_gas's_eV": 0.04, "gas's_wavenumbers_per_cm": [70, 110, 160, 160, 180, 540], "gas's_bonds_Å": [1.976], "nearest_contacts_Å": "Cl···O 2.80, Cl···O 2.88, Cl···O 2.89, Cl···O 2.93, Cl···O 3.00, Cl···O 3.03", "gas's_Bader_charge": -0.02, "from_its_centre_to_the_untouched_film's_nearest_atom_Å": 2.55, "film's_largest_move_Å": "O 0.24", "film's_strain_energy_eV": 0.14, "film's_bonds_changed": "none", "gas's_atoms_from_its_centre_Å": "Cl 0.51 -0.10 0.84; Cl -0.51 0.10 -0.84", "film's_atoms_within_4_Å_of_that_centre": "O 2.16 1.49 -0.91; O -2.06 -1.83 0.65; O 1.98 -1.14 -1.77; O -2.00 1.76 1.21; Si 2.57 0.36 -2.05; O -0.57 -3.04 -1.18; O 0.08 3.09 -1.61; N -1.76 -0.42 3.00; Si 1.60 2.59 -1.99; Si -2.72 0.79 2.29; Si -2.00 -3.02 -0.44; O -2.69 2.12 -1.30; O -2.80 -0.19 -2.42; Si -2.19 -1.96 2.29; Si 2.58 -2.51 -1.06; N 2.84 -2.38 0.63; Si -2.88 2.68 0.19; N 1.11 0.26 3.82"}}}, "notes_on_the_results": {"doubts": ["The gas broke up or bonded to the film in 79 of the learned potential's 994 relaxations to a site. Those runs are left out. Many starts force it into tight places, so that share isn't a likelihood. Such a reaction could hold it more tightly, or carry it through in another form."]}, "run_times": ["r²SCAN+rVV10 relaxation and vibrations of the free gas, in VASP (2 atoms): 328 s on 16 vCPUs (AMD EPYC).", "single points in r²SCAN+rVV10, then rev-vdW-DF2, then r²SCAN, then PBE0-D3(BJ), in VASP, 16 runs (2 to 112 atoms): 321 to 1,802 s each on 16 vCPUs (AMD EPYC, Intel Xeon).", "r²SCAN+rVV10 relaxation of the film alone, in VASP, 10 runs (110 atoms): 214 to 570 s each on 16 vCPUs (AMD EPYC, Intel Xeon).", "the search for sites and paths with the learned potential PET-MAD-S 1.6, 5 runs (112 atoms): 2,937 to 9,056 s each on 16 vCPUs (AMD EPYC).", "r²SCAN+rVV10 relaxation of the gas at a site, in VASP, 14 runs (112 atoms): 138 to 422 s each on 16 vCPUs (AMD EPYC, Intel Xeon).", "r²SCAN+rVV10 search for the saddle at a top, in VASP, 10 runs (112 atoms): 391 to 1,168 s each on 16 vCPUs (AMD EPYC, Intel Xeon).", "r²SCAN+rVV10 relaxations from both sides of the highest top, in VASP, 5 runs (112 atoms): 960 to 3,088 s each on 16 vCPUs (AMD EPYC, Intel Xeon).", "single points in r²SCAN+rVV10, in VASP, 10 runs (110 atoms): 214 to 411 s each on 16 vCPUs (AMD EPYC, Intel Xeon).", "r²SCAN+rVV10 vibrations of the gas in the held film, in VASP, 10 runs (112 atoms): 673 to 1,111 s each on 16 vCPUs (AMD EPYC, Intel Xeon)."]}